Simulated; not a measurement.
{"formula": "Ca3Ta2O8", "space_group": "C2/c", "property": "band gap", "method": {"name": "HSE06, without phonons or spin–orbit coupling, but for the values that name the coupling", "program": "dft"}, "notes": ["The change that spin–orbit coupling makes to the gap is from HSE06 made self-consistent with it.", "Coordinates of k are in the reciprocal axes of the conventional cell."], "caution": "The crystal's structure or ground state is in some doubt; see the notes after the results.", "structure": {"cell": {"a": 9.974, "b": 8.774, "c": 9.088, "beta": 113.41}, "sites": [["Ca", "4e", 0, 0.2223, 0.25], ["Ca", "8f", 0.1695, 0.0663, 0.0018], ["Ta", "8f", 0.0764, 0.3576, 0.6214], ["O", "8f", 0.023, 0.4199, 0.1122], ["O", "8f", 0.0602, 0.1583, 0.5293], ["O", "8f", 0.1228, 0.3117, 0.8566], ["O", "8f", 0.2227, 0.0955, 0.3169]], "relaxed_in": "r²SCAN", "starting_structure": "a calculated one from the Alexandria database"}, "values": {"band_gap_eV": 5.87, "gap_type": "indirect, but nearly direct", "valence_top_at": "Γ", "conduction_bottom_at": "zone-boundary point k = (0.5, 0.5, 0)", "least_direct_gap_eV": 5.9, "least_direct_gap_at": "zone-boundary point k = (0.5, 0.5, 0)", "band_gap_with_spin_orbit_eV": 5.84, "gap_type_with_spin_orbit": "indirect", "least_direct_gap_with_spin_orbit_eV": 5.87}, "ground_state": {"method": "r²SCAN", "program": "dft", "energy_above_hull_meV_per_atom": 58, "band_gap_eV": 4.72, "band_gap_with_spin_orbit_eV": 4.68, "magnetic_order": "none"}, "notes_on_the_results": {"notes": ["The remaining notes are on the crystal's structure and ground state.", "Another structure of this formula, one from the Materials Project in space group I4_1/a, lies 33 meV per atom below the crystal."], "on_the_method": {"known_error": "In our tests on 35 oxides of early transition metals to which it gave over 4 eV, HSE06's gap was always wider than the measured one, mostly an edge of absorption, by 1.0 eV on average."}}, "run_times": {"this_property": ["HSE06 single point with band energies (26 atoms, 16 k-points, bands at 3 k-points): 28 s on 16 vCPUs (AMD EPYC).", "HSE06 single point (26 atoms, 12 k-points): 16 s on 16 vCPUs (AMD EPYC).", "HSE06+SOC single point (26 atoms, 12 k-points): 93 s on 16 vCPUs (AMD EPYC).", "Together these used 37 vCPU-minutes."]}}